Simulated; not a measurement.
{"formula": "CuScSnSe3", "space_group": "P2_1/m", "property": "Bader charges", "method": {"name": "r²SCAN, with Bader's analysis of the density", "program": "our DFT code", "known_error": "In our tests on over 100 crystals, our DFT code's and VASP's mean charges of an element differed by 0.01 e in the median, and by about 0.3 e at most, in perchlorates, where our DFT code's match a calculation with all the electrons."}, "notes": ["Sites are numbered by element in the order of the structure's list, and are given only where an element's atoms differ by 0.05 e or more.", "A Bader charge is not an oxidation state: in a salt it's usually smaller, and in an alloy it also counts how the atoms share the space.", "Our own script averages the atoms' charges, and gives any maximum of the density on a bond between two like atoms of a non-metal or metalloid to those atoms.", "The values leave out spin–orbit coupling.", "The remaining notes are on the crystal's structure and ground state.", "r²SCAN puts Cu's and Ag's filled d levels too high, so such a compound's gap is typically 0.6 to 1.1 eV too narrow, and can close."], "values": {"mean_charges_e": {"Cu": 0.32, "Sc": 1.78, "Sn": 1.05, "Se": -1.05}, "charges_of_unlike_sites_e": {"Se1": -1.07, "Se2": -1.17, "Se3": -0.9}, "mean_basin_volumes_Å3": {"Cu": 13.0, "Sc": 10.9, "Sn": 23.0, "Se": 29.8}}, "structure": {"cell": {"a": 8.185, "b": 3.919, "c": 8.803, "beta": 104.96}, "sites": [["Cu", "2e", 0.0794, 0.25, 0.0819], ["Sc", "2e", 0.6763, 0.25, 0.6658], ["Sn", "2e", 0.1963, 0.25, 0.7407], ["Se", "2e", 0.1046, 0.25, 0.3661], ["Se", "2e", 0.5601, 0.25, 0.3437], ["Se", "2e", 0.7626, 0.25, 0.9809]], "relaxed_in": "r²SCAN", "starting_structure": "a calculated one from the Alexandria database"}, "ground_state": {"method": "r²SCAN", "program": "our DFT code", "energy_above_hull_meV_per_atom": 51, "magnetic_order": "none"}, "run_times": {"this_property": ["Our DFT code, r²SCAN single point with Bader charges (12 atoms, 150 k-points): 55 s on 4 vCPUs (Intel Xeon)."]}}